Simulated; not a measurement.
{"defect": "interstitial H", "place": "8.9 Å from the electrode's outer plane at interface 1, in the amorphous HfO₂", "stack": "amorphous HfO₂ between TiN(111) electrodes with 5.2 more O per nm²", "series": ["Interstitial H, in a stack of amorphous HfO₂ between TiN(111) electrodes with 5.2 more O per nm², by its depth", "Interstitials in the middle of the oxide, in a stack of amorphous HfO₂ between TiN(111) electrodes with 5.2 more O per nm², by the element", "Interstitial H in the middle of the oxide, for amorphous HfO₂ between electrodes, by the electrode"], "model": "The clean cell has 276 atoms and an area of 116 Å², with sides of 10.8 and 10.8 Å. It repeats the electrode and the oxide with no vacuum, so it's a shorted capacitor with two interfaces, whose outer planes of metal are 18.9 Å apart. The electrode is 7 atomic planes of rock-salt TiN(111), ending in Ti. It has r²SCAN's lattice. The oxide has 6 O atoms beyond its formula for each interface. So thin a glass lies partly in layers along the electrodes. The Ti-ended electrode has taken more than the further oxygen, and has left three or four neutral O vacancies through the film, so this oxide is reduced, and most of its inner sites lie near one. The learned potential PET-MAD melted the oxide and cooled it over 19 ps to its bulk's density, with springs that kept the electrode whole and the layers from mixing. r²SCAN took one such stack, tried 56 local disturbances on it (none of the last round lowered it by over 0.06 eV), and relaxed its atoms and period. It is one model, and a real interface has many structures. A barrier comes from a straight line through the oxide's inner potentials, extended towards the metal, though in a glass they can bend. ", "method": "Plane-wave PAW DFT, with waves that fade out about a cutoff of 510 eV and end at 561, a shifted 2×2×1 k-mesh and 0.2 eV of Gaussian smearing, extrapolated to none. The meta-GGA r²SCAN and the screened hybrid HSE06 each relaxed all the atoms, and the meta-GGA LAK is a single point on r²SCAN's structures. Each functional's last run had a search for lower electronic states, and a free spin unless a note says otherwise. A hybrid gives the oxide the widest gap of these, and is the least suited to the metal. The learned potential PET-MAD relaxed 26 starts at this site. r²SCAN relaxed 4 of the resulting forms, and then the lowest with its ions moved as for a higher and a lower charge. HSE06 began from r²SCAN's lowest, from any near rival of another charge, and with those moves if a level lay near the Fermi level. Before r²SCAN's lowest form was chosen, another learned potential relaxed 64 distortions of the best so far, and r²SCAN relaxed 3 of the new forms that it gave. The lattice is the clean stack's. Every formation energy includes r²SCAN's step to a 4×4×1 mesh, which is +0.03 eV. The oxide's band edges are its bulk's in the same functional, lined up by the potential at its inner atoms. A glass's lie in the tails of its bands. The cell is neutral, so any charge on the defect comes from the electrodes, whose Fermi level sets it. Every value is for this cell's 8.6 × 10¹³ defects per cm², with no correction to a lone defect. Inside the oxide that density favours smaller charges, lowers a positive defect's levels and raises a negative one's. No value has vibrations or temperature.", "known_errors": "Against 10 measured barriers for electrons, in stacks with stoichiometric interfaces, HSE06 was 1.34 eV off on average (42% of their size), mostly too low. That failed our check, as it did no better between like cases than predicting no change. Against 8 measured barriers for electrons, in stacks with oxidised interfaces, HSE06 was 0.80 eV off on average (25% of their size), mostly too low. That failed our check, as it did no better between like cases than predicting no change. A defect's shift of the barrier had the measured sign in 9 of 9 cases in HSE06, as a median over sites, though 7 of those medians were under 0.1 eV. No formation energy or size of a shift was checked. Where this model's barriers differ from a real gate's, a defect inside the oxide can take another charge there, and its energy differs by about its charge times that. In r²SCAN, doubling the cell's area (at one k-point) lowered the formation energies of charged defects inside the oxide by 0.07 to 0.21 eV in HfO₂ (four cases, averaging 3.5% of their mean size) and by 0.4 to 0.5 eV in SiO₂ (three, 23%). It moved two in amorphous Al₂O₃ by −0.1 and +0.7 eV, the second of which had rebuilt the small cell's glass, and two at an interface by up to 0.06 eV. A harder search, from other random starts, agreed within 0.02 eV in 22 of 23 sampled cases, and lowered one O vacancy in a glass by 1.4 eV (23%). Both used only PET-MAD. Further starts from another learned potential lowered 5 of 50 cases by over 0.1 eV, by a median of 0.4 eV (19%) and up to 4.8, and the method says whether this case had those. No search annealed, so a lower form can still be missed, above all in a glass.", "notes": ["In every relaxation with HSE06 the atom left this region, so those values are of what it became.", "In HSE06 and r²SCAN the bonding also changed over 5 Å from the defect (14 bonds), which is particular to this model, and the bands' shifts include that dipole. Atoms there moved by up to 1.1 Å, so in another cell the energy could differ by half an eV or more.", "The clean oxide has filled states of its own in its gap, 0.7 and 1.3 eV under the Fermi level in r²SCAN.", "With a free spin HSE06 makes a false magnet of this electrode (0.12 μB on its average atom), which its values here include.", "In HSE06 the spins of far atoms differ from the clean stack's, which adds noise to that energy.", "1 of HSE06's relaxations gave no result.", "Only places within 3 to 4 Å of one void were tried, and in a glass a search from 1 Å away has ended half an eV apart."], "conventions": "A formation energy exchanges atoms with H₂ molecules. Edges and peaks count from the Fermi level, and the near atoms' places from the defect, with z rising through the oxide from interface 1 to 2. The barrier runs from the Fermi level to the oxide's conduction edge, and HSE06's is for its own relaxed stack. The bands' shift fades towards a far electrode because the two are shorted. A peak is one in the density of Kohn–Sham states on the oxide's atoms near the defect, between −5 and +2.8 eV, and isn't a charge transition level. An orbital of both spins that lay wholly on those atoms would count as two states. The defect's charge state counts from the clean site, and is inferred from the count of electrons, the spin and the electrode's gain of Bader electrons, where those agree. Other charge states are given if they were found within 0.7 eV in r²SCAN, or 0.35 in HSE06. The electrode's gain is a tenth to four fifths of the charge, since the oxide's polarisation offsets part of it, and its outer layer can take part.", "inferred_charge_state": {"HSE06": "0", "LAK": "0", "r²SCAN": "0"}, "other_charge_states_found_eV_higher": {"LAK": {"+1": 0.67, "−1": 0.44}, "r²SCAN": {"−1": 0.29}}, "electron_barrier_of_the_clean_interface_eV": {"HSE06": 0.7, "LAK": 0.39, "r²SCAN": 0.41}, "agreement_of_the_functionals": {"formation_energy": "the same sign in all, with a spread of 0.58 eV, or 27% of its mean size"}, "relaxed_structure": {"HSE06": {"bonds_angstrom": {"H277": {"Hf194": 1.95, "Hf189": 2.02, "Hf165": 2.31}}, "new_bonds_between_host_atoms_angstrom": {"O109–Hf178": 2.32, "Hf114–O208": 2.39, "Hf123–O210": 2.62, "Hf126–O179": 2.79, "Hf126–O216": 2.11, "O127–Hf263": 2.15, "O131–Hf264": 2.77, "Hf156–O209": 2.23, "Hf171–O172": 2.5, "O183–Hf263": 2.53, "O190–Hf246": 2.04, "O211–Hf239": 2.24, "Hf239–O253": 2.31}, "broken_bonds_angstrom": {"O110–Hf239": 3.2, "O127–Hf167": 3.17, "Hf156–O176": 3.23, "O160–Hf194": 3.32, "Hf168–O241": 3.41, "O177–Hf246": 3.02, "Hf184–O196": 3.11, "O216–Hf246": 3.72}, "largest_move_of_a_host_atom_angstrom": {"within 5 Å": 0.81, "beyond": 1.06}, "near_atoms_angstrom": {"H277": [0.0, 0.0, 0.0], "Hf194": [-0.36, 1.13, 1.55], "Hf189": [0.87, -1.61, 0.85], "O211": [0.5, 0.89, -1.98], "O149": [-0.75, -0.89, 1.99], "Hf165": [-1.57, 0.87, -1.45], "O169": [-2.32, 0.43, 0.55], "O253": [1.91, -1.18, -0.96], "O136": [1.79, -0.01, 1.85], "O257": [-1.16, -0.98, -2.34], "O113": [-0.98, -2.61, 0.05], "O142": [1.96, 2.17, 0.06], "Hf124": [-2.49, -1.65, 0.93], "Hf239": [2.68, 0.94, -1.46], "Hf126": [0.79, -1.06, -3.11], "O191": [-1.15, 3.03, 1.3], "O163": [0.97, 2.35, 2.75]}}, "r²SCAN": {"bonds_angstrom": {"H277": {"Hf194": 1.95, "Hf189": 2.01, "Hf165": 2.29}}, "new_bonds_between_host_atoms_angstrom": {"O109–Hf178": 2.32, "O110–Hf156": 2.83, "Hf114–O208": 2.38, "Hf123–O210": 2.52, "Hf126–O216": 2.11, "O127–Hf263": 2.15, "O131–Hf264": 2.72, "Hf156–O209": 2.23, "Hf171–O172": 2.48, "Hf171–O235": 2.53, "O183–Hf263": 2.55, "O190–Hf246": 2.04, "O211–Hf239": 2.24, "Hf239–O253": 2.28}, "broken_bonds_angstrom": {"O110–Hf239": 3.17, "O127–Hf167": 3.18, "Hf156–O176": 3.21, "O160–Hf194": 3.32, "Hf168–O241": 3.4, "O177–Hf246": 3.03, "Hf184–O196": 3.19, "O200–Hf212": 3.14, "O216–Hf246": 3.72}, "largest_move_of_a_host_atom_angstrom": {"beyond": 1.03}}}, "other_minima_without_the_electronic_search": {"r²SCAN": [{"eV_higher": 0.24, "bonded_to": "two Hf", "spin_in_the_oxide_muB": 0.9}, {"eV_higher": 0.29, "bonded_to": "three Hf"}, {"eV_higher": 0.41, "bonded_to": "three Hf", "spin_in_the_oxide_muB": 0.9}, {"bonded_to": "three Hf"}, {"eV_higher": 2.95, "bonded_to": "one O", "spin_in_the_oxide_muB": 0.8}, {"eV_higher": 3.42, "bonded_to": "one O"}]}, "electrons": {"HSE06": {"oxide_edges_nearest_the_defect_in_the_clean_stack_eV": {"valence": -4.73}, "those_edges_as_the_layer_of_defects_shifts_them_eV": {"valence": -4.73, "conduction": 0.83}, "peaks_that_it_adds_in_that_gap": [{"eV": -1.07, "state": "filled", "states_on_the_near_atoms": 0.7, "mostly_on": ["Hf165", "Hf194", "H277", "O191"]}], "bader_electrons_gained_by_the_electrode": 0.01, "bader_charges": {"H277": -0.59, "Hf194": 2.45, "Hf189": 2.66, "Hf165": 2.48}, "their_changes_from_the_clean_stack": {"Hf194": -0.29, "Hf189": -0.03, "Hf165": -0.27}, "spin_on_the_near_atoms_muB": 0.89, "shift_of_the_oxide's_bands_eV_by_distance_from_that_interface": {"4 Å": 0.11, "6 Å": 0.06, "10 Å": 0.03, "13 Å": -0.02, "15 Å": -0.04}}, "LAK": {"oxide_edges_nearest_the_defect_in_the_clean_stack_eV": {"valence": -4.07}, "those_edges_as_the_layer_of_defects_shifts_them_eV": {"valence": -4.04, "conduction": 0.54}, "peaks_that_it_adds_in_that_gap": [{"eV": -0.97, "state": "filled", "states_on_the_near_atoms": 0.7, "mostly_on": ["Hf165", "Hf194", "H277", "O191"]}], "bader_electrons_gained_by_the_electrode": 0.06, "bader_charges": {"H277": -0.62, "Hf194": 2.45, "Hf189": 2.68, "Hf165": 2.49}, "their_changes_from_the_clean_stack": {"Hf194": -0.28, "Hf189": -0.02, "Hf165": -0.27}, "spin_on_the_near_atoms_muB": 0.89, "shift_of_the_oxide's_bands_eV_by_distance_from_that_interface": {"4 Å": 0.12, "6 Å": 0.1, "10 Å": 0.04, "13 Å": -0.01, "15 Å": -0.03}}, "r²SCAN": {"oxide_edges_nearest_the_defect_in_the_clean_stack_eV": {"valence": -3.92}, "those_edges_as_the_layer_of_defects_shifts_them_eV": {"valence": -3.89, "conduction": 0.55}, "peaks_that_it_adds_in_that_gap": [{"eV": -0.78, "state": "filled", "states_on_the_near_atoms": 0.7, "mostly_on": ["Hf165", "Hf194", "H277", "O191"]}], "bader_electrons_gained_by_the_electrode": 0.07, "bader_charges": {"H277": -0.59, "Hf194": 2.4, "Hf189": 2.62, "Hf165": 2.45}, "their_changes_from_the_clean_stack": {"Hf194": -0.28, "Hf189": -0.02, "Hf165": -0.26}, "spin_on_the_near_atoms_muB": 0.89, "shift_of_the_oxide's_bands_eV_by_distance_from_that_interface": {"4 Å": 0.12, "6 Å": 0.1, "10 Å": 0.04, "13 Å": -0.01, "15 Å": -0.02}}}, "run_times": ["search of the defect's forms with the learned potential PET-MAD (277 atoms): 497 s on 16 vCPUs (AMD EPYC).", "relaxation with r²SCAN (276 atoms): 134 s on 16 vCPUs (AMD EPYC).", "single point with r²SCAN, 5 runs (276 to 277 atoms): 274 to 1,679 s each on 32 vCPUs (AMD EPYC, Intel Xeon).", "relaxation with r²SCAN, 9 runs (277 atoms): 946 to 2,933 s each on 32 vCPUs (AMD EPYC, AMD EPYC 9755, Intel Xeon).", "relaxations with a learned potential, and not DFT (277 atoms): 14 s on one shared H100.", "single point with r²SCAN (277 atoms): 56 s on one H100.", "relaxation with r²SCAN (276 atoms): 17 s on one H100.", "single point with HSE06 (276 atoms): 1,919 s on one H200.", "relaxation with HSE06, 5 runs (276 to 277 atoms): 200 to 628 s each on one H100.", "single point with HSE06, 2 runs (276 to 277 atoms): 396 to 437 s each on one H100.", "relaxation with HSE06, 4 runs (277 atoms): 5,490 to 7,358 s each on 60 vCPUs (Intel Xeon).", "single point with LAK (276 atoms): 884 s on 32 vCPUs (AMD EPYC).", "single point with LAK, 3 runs (277 atoms): 47 to 64 s each on one H100."]}